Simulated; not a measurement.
{"formula": "Ca6SnO8", "space_group": "Fm-3m", "property": "point defect", "of": {"defect": "Ca on Sn's site"}, "method": {"name": "HSE06 supercell at one k-point, with the atoms held where r²SCAN left them after a search in PBEsol, and corrected for its size", "program": "VASP 6.6.1, with our DFT code for the band gap and the permittivities, and pydefect 0.10.1 for the correction", "known_error": "This sort of defect wasn't checked systematically, but donors' levels deeper than 0.1 eV were 0.3 eV from measured ones on average, and anion vacancies' 0.5 eV; it binds localised holes less deeply than our study in r²SCAN, by up to 2 eV in the widest gaps."}, "notes": ["VASP then ran HSE06 on three of the defect's structures and on the perfect cell, with the atoms held. Those are the states that were stable in r²SCAN or might become so, and the hybrid hasn't tested any other charge. The valence-band top is the perfect cell's highest level, moved by r²SCAN's step from its k-point to the true top, and the gap of 4.9 eV is HSE06's by our DFT code. These values leave out spin–orbit coupling, which hardly changes the ground state's gap.", "Only the nearest neighbours are listed, so longer bonds may be left out.", "The remaining notes are on the crystal's structure and ground state.", "The gap in r²SCAN is typically 20 to 30% too narrow, by our tests."], "caution": "Some of these results are doubtful; see the notes after them.", "structure": {"cell": {"a": 9.521}, "sites": [["Ca", "24d", 0, 0.25, 0.25], ["Sn", "4a", 0, 0, 0], ["O", "8c", 0.25, 0.25, 0.25], ["O", "24e", 0.2208, 0, 0]], "relaxed_in": "r²SCAN", "starting_structure": "a calculated one, made by putting other elements into a structure from the Materials Project or the Crystallography Open Database and relaxing it with the learned potential PET-OMat"}, "values": {"host_band_gap_eV": 4.9, "stable_charges": [0, -1, -2], "further_charges_may_be_stable": true, "transition_levels": [{"charges": "0/-1", "above_valence_band_eV": null, "below_conduction_band_eV": null}, {"charges": "-1/-2", "above_valence_band_eV": 1.49, "below_conduction_band_eV": 3.42}]}, "ground_state": {"method": "r²SCAN", "program": "our DFT code", "energy_above_hull_meV_per_atom": 14, "magnetic_order": "none"}, "notes_on_the_results": {"notes": ["Charges from +2 to −2 were calculated, in a supercell of 60 atoms whose images lie 9.5 Å apart. There, at one mean-value k-point, away from Γ, VASP relaxed 18 defect structures with PBEsol, and then, with r²SCAN, the best at each charge that the defect held. A relaxation stops, often at its first step in the second functional, once it is predicted to gain under 4 meV more in the first or 8 meV in the second, and that gain is counted. One that runs out of steps may have up to 50 meV left. The size correction (after Kumagai and Oba) uses a static permittivity of 11.1.", "As the Fermi level rises through the gap, the defect's charge goes from 0 to −1, then −2. (0/−1) isn't settled: at a charge of 0, a further hole may well be held like the one before it, but this method can't show by how much. (−1/−2) lies 1.49 eV above the valence-band top and 3.42 eV below the conduction-band bottom. It isn't known whether the defect can turn positive.", "Counting from the valence-band top, the study from r²SCAN's energies, in the same gap, has (0/−1) not settled; (−1/−2) at 2.01 eV. That study's energy at a charge of −1 isn't plain r²SCAN's, whose self-interaction tends to spread a carrier. The trapped hole's energy is taken from its orbital, as calculated in the same structure without that carrier.", "At a charge of −2, it has 6 O at 2.32 Å, where Sn had 6 O at 2.10 Å. At a charge of −1, with one unpaired electron and 75% of the atoms' spin on one O, it has 6 O at 2.24 to 2.39 Å, where Sn had 6 O at 2.10 Å.", "With self-interaction taken out, the study in r²SCAN traps a hole 2.01 eV from the valence-band top, at a charge of −1. Methods can differ by half an eV or more on such a carrier, even on one structure.", "HSE06 often makes so wide a gap too narrow, by a few tenths of an eV or, in the widest, by over 2 eV, so levels may lie further from one edge or both than is given, and one just inside the true gap may be missed."]}, "run_times": {"this_property": ["Our DFT code, r²SCAN single point (15 atoms, 4×4×4 k-mesh): 5 s on 4 vCPUs (Intel Xeon).", "Our DFT code, HSE06 single point with band energies (15 atoms, 3×3×3 k-mesh, bands at 1 k-point): 18 s on 16 vCPUs (AMD EPYC).", "Our DFT code, r²SCAN single point with band energies (15 atoms, 5×5×5 k-mesh, bands at 4 k-points): 10 s on 4 vCPUs (AMD EPYC).", "Our DFT code, r²SCAN DFPT Γ-point phonons, permittivity and Born charges with their ground state (15 atoms, 4×4×4 k-mesh, further k-points of its own for the field's response): 35 s on 16 vCPUs (Intel Xeon).", "pydefect, finite-size charge corrections, 27 runs: 2 to 5 s each on 4 vCPUs (AMD EPYC), summing to 86 s.", "Its runs, timed or not, include those on the perfect crystal, and the semilocal search for the defect's structures."]}}